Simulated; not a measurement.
{"formula": "Sc4MnGe8", "space_group": "Pmm2", "property": "relaxed structure and formation energy", "method": {"name": "r²SCAN", "program": "dft", "known_error": "On magnetic metals in our tests, it missed measured formation enthalpies by 0.08 eV per atom and volumes by 2% on average. Its competing phases and elements may have used any of our builds. Put on one zero, their energies agreed within 0.13 meV per atom in nine of ten, but about one magnetic run in fifty ended in another state."}, "notes": ["A learned potential took the relaxation's first steps, and DFT finished it. No distortion of lower symmetry was looked for, except any that an order of spins or orbitals brings, so the crystal may be unstable against one.", "The hull is built from a list of measured and predicted phases of these elements, in the same method. Most of those were relaxed by a learned potential and then loosely by DFT, which in a few left the potential's cell as it was.", "In our tests the cohesive energies of 22 transition metals missed by 0.4 eV per atom on average, and a compound carries its elements' errors in proportion.", "The states at the Fermi level are averaged over about 0.1 eV.", "A label such as Sc1 counts that element's sites, in the structure's order.", "The formation energy is relative to hcp Sc (ferromagnetic in r²SCAN, unlike the real metal; the moments lower that metal by about 40 meV per Sc atom), antiferromagnetic δ-Mn (lower in r²SCAN than its usual form) and diamond Ge.", "Our list of phases has no other structure of this formula, so none was compared.", "r²SCAN can give a metal moments that are too large, or that the real one lacks, and can choose the wrong order."], "caution": "Some of these results are doubtful; see the notes after them.", "structure": {"cell": {"a": 7.799, "b": 3.813, "c": 15.899}, "sites": [["Sc", "1a", 0, 0, 0.9741], ["Sc", "1b", 0, 0.5, 0.7823], ["Sc", "1c", 0.5, 0, 0], ["Sc", "1d", 0.5, 0.5, 0.7814], ["Sc", "2e", 0.249, 0, 0.5043], ["Sc", "2f", 0.254, 0.5, 0.3057], ["Mn", "2f", 0.218, 0.5, 0.0761], ["Ge", "1a", 0, 0, 0.3566], ["Ge", "1a", 0, 0, 0.641], ["Ge", "1b", 0, 0.5, 0.1842], ["Ge", "1b", 0, 0.5, 0.4614], ["Ge", "1c", 0.5, 0, 0.3571], ["Ge", "1c", 0.5, 0, 0.639], ["Ge", "1d", 0.5, 0.5, 0.1569], ["Ge", "1d", 0.5, 0.5, 0.4622], ["Ge", "2e", 0.252, 0, 0.8224], ["Ge", "2e", 0.2565, 0, 0.1728], ["Ge", "2f", 0.2502, 0.5, 0.646], ["Ge", "2f", 0.2586, 0.5, 0.9267]], "relaxed_in": "r²SCAN", "before_relaxation": {"source": "a guess, made by putting other elements into a known structure and scaling its cell", "space_group": "Pmm2", "cell": {"a": 3.902, "b": 3.952, "c": 15.46}, "sites": [["Sc", "1a", 0, 0, 0], ["Sc", "1b", 0, 0.5, 0.4877], ["Sc", "1c", 0.5, 0, 0.2001], ["Sc", "1d", 0.5, 0.5, 0.6985], ["Mn", "1a", 0, 0, 0.7799], ["Ge", "1a", 0, 0, 0.3454], ["Ge", "1a", 0, 0, 0.6323], ["Ge", "1b", 0, 0.5, 0.1617], ["Ge", "1b", 0, 0.5, 0.8626], ["Ge", "1c", 0.5, 0, 0.5241], ["Ge", "1c", 0.5, 0, 0.8643], ["Ge", "1d", 0.5, 0.5, 0.049], ["Ge", "1d", 0.5, 0.5, 0.3412]]}}, "values": {"formation_energy_eV_per_atom": -0.495, "energy_above_hull_meV_per_atom": 88, "cohesive_energy_eV_per_atom": 4.37, "band_gap_eV": 0.0, "states_at_fermi_level_per_eV_per_atom": 0.41, "unenhanced_sommerfeld_coefficient_mJ_per_K2_per_mol_of_atoms": 0.98, "density_g_per_cm3": 5.73, "volume_Å3_per_atom": 18.19, "magnetic_order": "antiferromagnetic", "kind_of_order_is_decided_in_this_method": true, "net_moment_μB_per_formula_unit": 0.0, "dimensions_of_bonding": 3, "is_polar": true, "nearest_neighbours_Å": {"Mn–Ge": 2.4, "Ge–Ge": 2.53, "Sc–Ge": 2.77}, "neighbours": {"Sc1": "6 Ge (4 at 2.88 and 2 at 3.11 Å), 4 Mn at 3.02 Å and 2 Sc at 3.60 Å", "Sc2 and Sc5": "10 Ge at 2.81 to 3.06 Å and 2 Sc at 3.60 to 3.69 Å", "Sc3": "10 Ge at 2.92 to 3.42 Å and 4 Mn at 3.15 Å", "Sc4": "10 Ge at 2.79 to 2.98 Å", "Sc6": "10 Ge at 2.77 to 3.17 Å, 1 Mn at 3.66 Å and 2 Sc at 3.69 Å", "Mn": "5 Ge at 2.40 to 2.55 Å and 4 Sc (2 at 3.02 and 2 at 3.15 Å)", "Ge1, Ge5 and Ge8": "2 Ge at 2.53 Å (98° apart) and 6 Sc at 2.81 to 3.14 Å", "Ge2, Ge6 and Ge11": "4 Ge at 2.73 Å and 4 Sc at 2.90 to 2.96 Å", "Ge3": "2 Mn at 2.42 Å (89° apart), 2 Sc at 2.77 Å and 4 Ge at 2.77 Å", "Ge4": "2 Ge at 2.53 Å (98° apart) and 6 Sc (4 at 2.81 and 2 at 3.17 Å)", "Ge7": "2 Mn at 2.55 Å, 4 Ge at 2.70 Å and 4 Sc (2 at 3.05 and 2 at 3.14 Å)", "Ge9": "2 Ge at 2.53 Å (98° apart) and 6 Sc at 2.79 to 3.42 Å [3 more Ge at 3.39 to 3.49 Å]", "Ge10": "2 Mn at 2.47 Å, 4 Ge (2 at 2.70 and 2 at 2.77 Å) and 3 Sc (2 at 2.85 and 1 at 3.34 Å)", "Ge12": "1 Mn at 2.40 Å, 2 Ge at 2.53 Å and 6 Sc at 2.88 to 3.06 Å"}, "shortest_distances_of_other_pairs_Å": {"Mn–Mn": 3.4}, "lowest_mixture_of_other_formulas": [{"formula": "ScGe", "space_group": "Cmcm", "share_of_atoms": 0.462, "formation_energy_eV_per_atom": -0.895, "structure_is_from": "the Materials Project"}, {"formula": "ScMnGe2", "space_group": "Pbam", "share_of_atoms": 0.308, "formation_energy_eV_per_atom": -0.553, "structure_is_from": "the Materials Project"}, {"formula": "Ge", "share_of_atoms": 0.231}], "energy_above_that_mixture_meV_per_atom": 88}, "notes_on_the_results": {"notes": ["The crystal's relaxation began in space group Pmm2 with 13 atoms in the primitive cell, and didn't keep that symmetry.", "Against the structure on which the magnetic orders were first compared, the lowest one's relaxation shifts atoms by up to 0.25 Å."]}, "run_times": {"relaxation_and_ground_state": ["The learned potential PET-OMat, first guess at the structure, which DFT may not use (13 atoms): 9 s on 4 vCPUs (Intel Xeon).", "r²SCAN single point (13 atoms, 40 k-points, spin-polarised): 56 s on 4 vCPUs (Intel Xeon).", "r²SCAN single point, 16 runs (spin-polarised): from 16 s (13 atoms, 192 k-points, light settings) to 3.5 min (52 atoms, 112 k-points) on 16 vCPUs (Intel Xeon), summing to 19 min.", "r²SCAN relaxation, 2 runs (spin-polarised): 76 s (13 atoms, 160 k-points, 6 steps) and 6.5 min (52 atoms, 40 k-points, 9 steps) on 16 vCPUs (Intel Xeon).", "r²SCAN single point with band energies (52 atoms, 112 k-points, bands at 82 k-points, spin-polarised): 12 min on 16 vCPUs (Intel Xeon).", "Together these used 10 vCPU-hours."]}}